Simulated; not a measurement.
{"formula": "La2Cu(SeO3)4", "space_group": "P2_1/c", "property": "electronic permittivity and Born charges", "method": {"name": "HSE06 perturbation theory, with the ions held, on the structure from r²SCAN, in its magnetic order", "program": "dft", "known_error": "In our tests of HSE06 on 15 magnetic insulators, beside four in which it gave no value or didn't finish, the electronic permittivity was typically 6% from the measured one, and no crystal's mean error was much over 10%, except in two compounds of Eu, whose values were 20 and 51% too high."}, "notes": ["The indices and the reflectance, at normal incidence, hold well below the gap and above the vibrations, and the polarisability is by Clausius and Mossotti's relation. A single permittivity is a mean over directions, and the single index and the reflectance follow from the mean electronic permittivity. The principal indices are listed lowest first, and the birefringence is their spread.", "Tensors have x along a and y in the plane of a and b, and a Born tensor is that of the atom at its site's listed position, with a row for each direction of the field. An element's sites are numbered in the structure's order.", "The structure's stability wasn't tested in HSE06.", "The remaining notes are on the crystal's structure and ground state.", "r²SCAN can choose the wrong magnetic order, or give one to a crystal that really has none."], "caution": "The crystal's structure or ground state is in some doubt; see the notes after the results.", "structure": {"cell": {"a": 10.627, "b": 7.147, "c": 8.433, "beta": 110.67}, "sites": [["La", "4e", 0.4158, 0.1684, 0.2631], ["Cu", "2a", 0, 0, 0], ["Se", "4e", 0.1275, 0.171, 0.3711], ["Se", "4e", 0.311, 0.6805, 0.368], ["O", "4e", 0.056, 0.1129, 0.8303], ["O", "4e", 0.1433, 0.1281, 0.1768], ["O", "4e", 0.2934, 0.2168, 0.4696], ["O", "4e", 0.3471, 0.6152, 0.571], ["O", "4e", 0.3805, 0.5137, 0.2797], ["O", "4e", 0.4384, 0.6555, 0.9069]], "relaxed_in": "r²SCAN", "starting_structure": "a calculated one from the Materials Project"}, "values": {"electronic_permittivity": 3.27, "refractive_index": 1.81, "principal_refractive_indices": [1.763, 1.801, 1.861], "birefringence": 0.098, "reflectance_below_the_gap": 0.083, "electronic_polarisability_Å3_per_formula_unit": 30.8, "electronic_permittivity_tensor": [[3.16, 0, -0.12], [0, 3.24, 0], [-0.12, 0, 3.41]], "born_charges_e": [{"site": "La", "mean": 4.25, "tensor": [[3.97, -0.44, -0.28], [-0.12, 4.37, 0.2], [-0.17, 0.45, 4.41]]}, {"site": "Cu", "mean": 2.01, "tensor": [[1.94, 0.88, -0.26], [1.11, 1.63, -0.02], [0.25, 0.25, 2.46]]}, {"site": "Se1", "mean": 2.75, "tensor": [[2.84, -0.71, 0.43], [-0.66, 2.57, 0.55], [0.04, 0.92, 2.84]]}, {"site": "Se2", "mean": 2.58, "tensor": [[2.16, 0.35, -0.67], [0.4, 2.73, 0.13], [-0.81, 0.08, 2.86]]}, {"site": "O1", "mean": -1.59, "tensor": [[-1.54, -1.31, 0], [-0.65, -2.22, -0.06], [0.18, 0.37, -1.01]]}, {"site": "O2", "mean": -1.71, "tensor": [[-1.57, -0.18, 0.06], [0.11, -1.05, -0.87], [0.39, -0.3, -2.53]]}, {"site": "O3", "mean": -1.87, "tensor": [[-2.44, -0.32, -0.31], [0.03, -1.01, -0.24], [-0.65, -0.58, -2.16]]}, {"site": "O4", "mean": -1.71, "tensor": [[-1.0, -0.44, 0.63], [-0.09, -1.48, 0.57], [-0.03, 0.58, -2.65]]}, {"site": "O5", "mean": -1.81, "tensor": [[-1.71, 0.16, 0.32], [0.67, -2.45, -0.37], [0.81, -0.75, -1.28]]}, {"site": "O6", "mean": -1.89, "tensor": [[-1.68, 0.28, -0.04], [0.94, -2.27, 0.1], [0.12, -0.26, -1.71]]}]}, "ground_state": {"method": "r²SCAN", "program": "dft", "energy_above_hull_meV_per_atom": 0, "magnetic_order": "antiferromagnetic"}, "notes_on_the_results": {"notes": ["The remaining notes are on the crystal's structure and ground state.", "Without a U, the gap in r²SCAN of a compound with moments on an open d shell can be several times too narrow."]}, "run_times": {"this_property": ["HSE06 single point (38 atoms, 12 k-points, spin-polarised): 1.7 min on 16 vCPUs (AMD EPYC).", "HSE06 DFPT permittivity and Born charges with their ground state (38 atoms, 12 k-points, further k-points of its own for the field's response, spin-polarised): 18 min on 32 vCPUs (AMD EPYC).", "Together these used 10 vCPU-hours."]}}